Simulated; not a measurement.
{"formula": "Tm2Sn2O7", "space_group": "Fd-3m", "property": "large polarons", "method": {"name": "r²SCAN, by Fröhlich's model and Feynman's solution of it, from the band masses, the Born charges and the vibrations at Γ", "program": "our DFT code", "known_error": "In our tests on six simple semiconductors and halides, the electrons' coupling lay within 20% of the value that follows from measurements in five (listed by Devreese, arXiv:cond-mat/0004497) and was half of it in CuCl (whose measured phonon we took from memory), and holes, edges of d or f bands and compounds of Pb, Bi or Po weren't tested; none of those tests used our PAW files with 4f in the core."}, "notes": ["Spin–orbit coupling is left out. Where an edge is made of the levels of Sn, other than s levels, it can change that carrier's mass severalfold, and the other values change with the mass.", "With 4f held in the core, the band edges are those of the other electrons, and the real crystal may have a 4f level between them.", "Masses are in electron masses, at the polar phonons' energy from each band edge, and α is the Fröhlich coupling. The model leaves out short-range forces, which can trap a carrier whatever its α.", "The remaining notes are on the crystal's structure and ground state.", "Tm is calculated as trivalent, with its 4f electrons held in the core, so their moment and levels are left out. Its PAW file is pslibrary's, regenerated with an added f projector that was set by agreement with VASP.", "Tm's empty 4f level may really lie below the conduction band, and narrow the gap.", "The gap in r²SCAN is usually too narrow, unless a real 4f level lies inside it.", "The ground state's values with spin–orbit coupling are our DFT code's without it, plus the changes that VASP finds in r²SCAN, since our DFT code can't add it with our PAW files that hold 4f electrons in the core."], "values": {"electron_frohlich_coupling": 1.88, "electron_polaron_binding_meV": 111, "electron_polaron_mass_m_e": 0.5, "hole_frohlich_coupling": 4.07, "hole_polaron_binding_meV": 249, "hole_polaron_mass_m_e": 5.2, "mean_longitudinal_polar_phonon_meV": 58}, "structure": {"origin_choice": 2, "cell": {"a": 10.298}, "sites": [["Tm", "16c", 0, 0, 0], ["Sn", "16d", 0.5, 0.5, 0.5], ["O", "8a", 0.125, 0.125, 0.125], ["O", "48f", 0.4096, 0.125, 0.125]], "relaxed_in": "r²SCAN", "starting_structure": "a calculated one from the Materials Project"}, "ground_state": {"method": "r²SCAN", "program": "our DFT code", "energy_above_hull_meV_per_atom": 0, "magnetic_order_without_4f_moments": "none"}, "notes_on_the_results": {"notes": ["ε∞ is 3.99 and ε₀ is 19.7, and 1/ε∞ − 1/ε₀, as a mean over directions, is 0.200. The longitudinal polar modes that screen most lie between 30 and 88 meV.", "Electrons, at Γ: the conductivity mass is 0.35, and α uses ⟨√m⟩² = 0.35. Summed over the polar modes, α is 1.88, and with a mean phonon of 58 meV the length √(ħ/2mω) is 13.7 Å. The polaron is bound by 111 meV, and its mass is 0.50.", "Holes, at Γ: the conductivity mass is 1.8, and α uses ⟨√m⟩² = 1.6, over 3 bands. Summed over the polar modes, α is 4.07, and with a mean phonon of 58 meV the length √(ħ/2mω) is 6.4 Å. The polaron is bound by 249 meV, and its mass is 5.2. The bands' mixing, which is left out, would make the polaron heavier. By direction and band, the masses run from about 0.40 to 4.2 or more, so one mass stands for them only roughly."]}, "run_times": {"this_property": ["Our DFT code, r²SCAN DFPT Γ-point phonons, permittivity and Born charges with their ground state (22 atoms, 4×4×4 k-mesh, 4×4×4 k-mesh for the field's response in a reduced basis): 11 min on 16 vCPUs (Intel Xeon Platinum 8259CL).", "Our DFT code, r²SCAN single point with band energies (22 atoms, 4×4×4 k-mesh, bands at 49 k-points): 8 s on 16 vCPUs (AMD EPYC).", "Together these used 2.8 vCPU-hours."]}}